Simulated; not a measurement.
{"fragment": "ZrCl", "formula": "ZrCl", "face": "D0₂₃-ZrAl₃(110)", "about": "Part of a network of reactions for the thermal atomic layer deposition of ZrAl3 on itself. The slab was cut from the crystal at rev-vdW-DF2's lattice (a = 4.007, c = 17.296 Å), and is 8.6 Å thick, with its lowest 57% of atoms held and Al outermost. In rev-vdW-DF2 it had the lowest surface energy of 26 endings of 5 low-index faces that aren't polar, each in its smallest cell, at chemical potentials midway between those of the film's equilibria with its two neighbouring solids. In rev-vdW-DF2's tests of this slab with Cl, CO and an adatom, a finer k-mesh than the energies' moved an energy of adsorption by up to 0.03 eV (1.9%), a wider cell (where the site was the same) by 0.01 eV (0.7%), and more held layers by 0.05 eV (3.6%), where the percentages are of those energies' mean size. The film is taken to be this form of the crystal, though it may grow in another, or be amorphous.", "method": "Plane-wave PAW DFT. rev-vdW-DF2 made the structures and vibrations, from starts that learned potentials proposed, and r²SCAN+rVV10, optB88-vdW and RPBE are single points on those structures. optB88-vdW is close kin to rev-vdW-DF2, so their agreement shows little, and RPBE has no dispersion, so it binds large fragments too weakly. A star marks what is adsorbed. Each fragment is alone in its cell on a clean face, where a film that grows is crowded and rough. Energies are electronic, with no zero-point energy unless they say so. The slab is Al66Zr18, with its lowest 48 atoms held, in a cell of 1.47 nm² by 25 Å, with a dipole correction. Its k-mesh is 2×2 shifted for structures and 3×3 shifted for energies, which are extrapolated from a Gaussian smearing of 0.2 eV. Each energy had a search for lower electronic states. rev-vdW-DF2's also tested for a magnet, and the other methods have spin only where it found one. Free molecules and solids were relaxed in rev-vdW-DF2 too, in cells and meshes of their own, and each method has one cutoff for them and the slab. Atoms count as bonded within 1.22 times the sum of their covalent radii plus 0.1 Å, and hollows of different stacking aren't told apart. Wavenumbers are with the slab held still, so by the reduced mass the stretch of a bond to one of its atoms is too low, by up to about half where that atom is much the lighter.", "search": "The learned potential PET-MAD relaxed 40 starts, which were made by docking it at random sites. It then tried 16 changes to the lowest. Another learned potential relaxed 48 more starts. DFT relaxed 2 of the proposed structures.", "known_errors": ["Against 9 binding energies of H, O and small molecules on Ru, Rh and Ir, derived from measurements, the mean absolute error was 0.33 eV (29% of the mean size) in rev-vdW-DF2, 0.49 (43%) in r²SCAN+rVV10, 0.33 (29%) in optB88-vdW and 0.29 (25%) in RPBE. In rev-vdW-DF2, all of them were too strong. RPBE's error is mostly that of NH₃ and two alkanes, which it binds too weakly or not at all. In rev-vdW-DF2, 7 differences between them of over 0.2 eV (0.61 on average) were 25% off, and 100% had the right sign. So rev-vdW-DF2 missed our pass mark (0.2 eV and 25%, with differences under 50% off and 85% right in sign). Trends between faces are barely tested. No measured case had a halogen, a precursor or a large ligand, or was on Mo or a compound.", "In all 26 whole reactions that were checked against tabulated enthalpies (of metal halides, carbonyls and RuO₄), all four methods put the way from the gaseous precursor to the film too far uphill, by a mean 1.6 to 1.9 eV a molecule (47% to 57% of the mean size). Their spread doesn't show this error, and how it's shared among the steps is unknown.", "A random 75 early fragments were searched again, about three times as hard and from another seed. In rev-vdW-DF2 that found a state over 0.1 eV lower (3% of a mean formation energy) in 6 of them, by at most 0.8 eV. The larger ones among them had had about 50 to 65 starts on PET-MAD, where later ones have 112."], "formation_energy_eV": {"reaction": "Zr(solid) + HCl(g) → ZrCl* + 0.5 H2(g)", "rev-vdW-DF2": -2.05, "r²SCAN+rVV10": -2.26, "optB88-vdW": -2.12, "RPBE": -2.04, "range": "0.22 eV, 10% of their mean size (0.21 eV without RPBE)", "signs": "agree"}, "in_rev-vdW-DF2": {"bonded": "Zr to 5 Al", "bonds_to_the_slab_Å": {"Zr1–Al(s)": [2.78, 2.86, 2.86, 2.91, 2.91]}, "own_bonds_Å": {"Zr1–Cl2": 2.37}, "bader_charge_e": 0.51, "bader_charges_e": {"Zr1": 1.16, "Cl2": -0.65}, "work_function_eV": {"clean": 4.21, "with_it": 4.76}, "largest_move_of_a_slab_atom_Å": 0.4, "wavenumbers_cm-1": "30 37 114 136 150 369", "poses_and_their_eV_above_it_on_the_structures_mesh": [["Zr to 5 Al", 0.0], ["Zr to 4 Al and 1 Zr", 0.81]], "structure_Å": "Zr1 0.00 0.00 1.26; Cl2 0.16 -0.15 3.61; Al(s) -0.04 0.04 -1.52; Al(s) -2.57 0.53 0.11; Al(s) -0.57 2.56 0.11; Al(s) 0.50 -2.48 -0.19; Al(s) 2.48 -0.46 -0.19"}, "run_times": ["a search for a fragment's poses with the learned potential PET-MAD (86 atoms): 171 s on 16 vCPUs (AMD EPYC).", "relaxations with a learned potential, and not DFT (86 atoms): 3 s on one shared H100.", "rev-vdW-DF2 relaxation of a slab, 3 runs (84 to 86 atoms): 34 to 278 s each on 16 vCPUs (AMD EPYC, Intel Xeon).", "rev-vdW-DF2 single point on a slab, with a search for lower electronic states, 3 runs (84 to 86 atoms): 63 to 272 s each on 16 vCPUs (AMD EPYC, Intel Xeon).", "r²SCAN+rVV10 single point on a slab, with a search for lower electronic states, 2 runs (84 to 86 atoms): 99 to 116 s each on 16 vCPUs (AMD EPYC, Intel Xeon).", "optB88-vdW single point on a slab, with a search for lower electronic states, 2 runs (84 to 86 atoms): 52 to 56 s each on 16 vCPUs (AMD EPYC, Intel Xeon).", "RPBE single point on a slab, with a search for lower electronic states, 2 runs (84 to 86 atoms): 31 to 105 s each on 16 vCPUs (AMD EPYC, Intel Xeon).", "rev-vdW-DF2 force constants of an adsorbate by finite differences in the DFT code (86 atoms): 373 s on 16 vCPUs (Intel Xeon)."]}